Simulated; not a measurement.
{"material": "amorphous SiO₂/largely crystalline HfO₂ with an oxide layer of 75% Sc and 25% C", "family": "dipole layers between amorphous silica and largely crystalline hafnia", "design": {"dopant": "Sc", "codopant": "C", "share": 25}, "added_cations_1e14_per_cm2": {"C": 1.81, "Sc": 5.44}, "method": "Learned potentials made this structure. NEP89 quenched the two films, and PET-MAD relaxed them, and then, with every mass set to 25 u, melted the middle of the stack at 5000 K, held it at 3200 K for 4.5 ps, cooled it to 1400 K in 9 ps and then to 100 K, and relaxed it. r²SCAN at 500 eV (PAW, Γ point, dipole correction) then relaxed it for up to 12 steps, towards 0.12 eV/Å. Atoms tagged 0 stayed where the potentials put them, and those tagged 2 moved as one body. The undoped stacks' and crystalline oxides' values were calculated beforehand in the DFT code, with the same PAW files. A threshold shift is the vacuum step of a blank, which is the same stack with a layer of HfO₂, less this stack's. In trials with C alone, no chain of bonds joined the silica to the hafnia in 12 of 16 cells. The shift of such a cell is that of two separate faces with the oxide between them, and not of a bonded gate stack. About half of the carbon was free CO₂.", "check_against_measurements": "This method missed its check: for six elements, differences between mean shifts were 0.32 V off, where 0.25 was allowed and predicting no change gives 0.44. That supports a large change's direction, and not its size. The other quantities are unchecked. No measured shift was compared for C. Measured with Sc alone, in other stacks: −0.05 V for a whole film of its oxide, with fixed charge taken out (Adachi et al., ECS Transactions 11(4), 157, 2007).", "limits": "There is no silicon channel, gate metal or fixed charge, and the layer was put at the interface by hand. The potentials have no explicit long-range electrostatics. PET-MAD's energies favour large dipoles more than r²SCAN's do, so it probably exaggerates differences between layers. The slab's free faces can set its gap. The melt's height is fixed by an assumed volume for each oxide, which the added thickness mostly repeats.", "note": "This is one small glass. Its step scatters from glass to glass by 0.6 to 1.2 V, depending on the layer, so only the mean of many is a prediction. A state's shares are as the DFT code divides it among the atoms, and another division would give other shares.", "zero_of_the_shifts": "The blank only adds HfO₂ to HfO₂, which should shift nothing, yet its vacuum step lies 0.26 ± 0.05 V from that of the stack with no layer, for an unknown cause. So the zero of these shifts is unsure by about that much, and those from the blank were mostly more negative than the measured ones. This layer's mean shift is negative from the blank and positive from the stack with no layer, so the calculation doesn't show which way it moves a threshold.", "threshold_shift_of_all_cells_V": {"mean": -0.112, "standard_error": 0.085, "cells": 128, "mean_from_the_stack_with_no_layer": 0.152}, "r2SCAN": {"vacuum_step_hafnia_less_silica_eV": -1.627, "slab_gap_eV": 4.074, "highest_filled_state_shares": {"O": 0.94, "Si": 0.01, "Hf": 0.01, "Sc": 0.03, "C": 0.0}, "lowest_empty_state_shares": {"O": 0.39, "Si": 0.0, "Hf": 0.6, "Sc": 0.0, "C": 0.0}, "threshold_shift_V": 0.677, "largest_force_left_eV_per_angstrom": 0.097, "dopants": {"C": {"effective_coordination_number": 2.46, "oxygen_bond_angstrom": 1.217, "share_of_its_oxygens_on_Si": 0.2, "share_of_its_oxygens_on_Hf": 0.0}, "Sc": {"effective_coordination_number": 4.57, "oxygen_bond_angstrom": 2.049, "share_of_its_oxygens_on_Si": 0.35, "share_of_its_oxygens_on_Hf": 0.62}}, "Si_O_Si_bridges": 43, "oxygens_on_one_Si": 10, "O_O_bonds": 0}, "structure_from_the_learned_potentials": {"cell_angstrom": [10.5, 10.5, 29.0], "elements": "O O O O Si O O Si O O O Si O O Si O O Si O O O O O O O O O O Si O Si O Si O O Si O Si O O O O Si O Si O O Si O O Si Si Si O O Si O O O O O Si Si O Si Si O Si Si Si O O O O O O O O O O Hf Hf Hf Hf Hf O Hf O O Hf Hf O O O O O O O O Hf O O O Hf Hf O Hf O O Hf Hf O Hf O O Hf O O O O O O Hf O O Hf Hf Hf O O Hf Hf Hf O Hf O O O O O O O O O O Sc O O O O C C O Sc Sc Sc O Sc O O O O Sc O O", "tags": "010000101011000010001100101101100111011101101010101010001111111000110110212121212221211122121222221122121221111222212111122112112111222211111221111111111111111111111", "positions_angstrom": [[1.927, 1.31, 7.649], [7.569, 9.826, 12.837], [3.949, 4.829, 5.878], [0.362, 1.265, 5.528], [1.901, 1.433, 6.016], [4.692, 8.739, 5.394], [8.561, 5.714, 12.011], [2.369, 4.428, 6.008], [1.921, 8.862, 11.568], [0.579, 6.617, 7.452], [0.327, 0.445, 17.785], [7.432, 6.091, 10.951], [9.398, 4.539, 7.229], [5.057, 4.369, 8.078], [8.849, 8.543, 6.073], [2.846, 0.21, 5.502], [10.02, 9.404, 11.966], [0.757, 1.27, 8.765], [10.086, 7.746, 5.352], [2.122, 8.178, 5.873], [9.278, 7.823, 19.418], [1.032, 1.154, 12.34], [7.41, 8.107, 5.44], [7.438, 3.297, 8.454], [5.871, 1.085, 11.959], [5.612, 6.641, 6.687], [4.84, 8.082, 9.758], [3.816, 6.967, 11.994], [5.364, 5.053, 6.648], [0.786, 5.565, 18.007], [4.931, 1.236, 10.612], [6.166, 9.104, 7.512], [8.04, 3.655, 6.977], [3.397, 1.277, 11.142], [10.496, 5.006, 9.542], [8.882, 8.187, 9.263], [9.86, 1.13, 7.961], [10.131, 2.011, 12.509], [3.034, 0.312, 13.615], [0.889, 2.586, 9.642], [2.357, 2.89, 5.454], [8.222, 9.501, 10.113], [9.155, 5.803, 13.563], [6.804, 4.389, 6.166], [2.632, 1.503, 12.552], [1.598, 4.3, 7.463], [5.059, 9.208, 12.281], [5.981, 8.136, 6.204], [8.949, 1.226, 11.674], [1.528, 5.65, 5.253], [5.955, 10.345, 13.004], [9.491, 1.085, 6.374], [6.097, 3.811, 9.218], [8.904, 10.156, 5.922], [3.611, 9.394, 7.7], [0.962, 7.053, 5.934], [5.32, 2.635, 9.961], [10.418, 8.092, 9.776], [8.041, 6.884, 9.675], [0.841, 10.494, 9.75], [6.564, 4.868, 10.346], [8.616, 10.139, 11.568], [5.026, 7.886, 11.363], [8.875, 8.168, 7.648], [4.966, 9.235, 8.591], [0.256, 5.11, 7.967], [6.382, 7.092, 11.68], [0.736, 3.933, 10.506], [3.306, 9.262, 6.1], [0.654, 9.2, 10.698], [5.159, 0.09, 9.49], [8.444, 2.309, 6.154], [2.555, 6.513, 23.685], [0.754, 8.344, 18.013], [2.551, 1.264, 23.688], [2.152, 1.971, 15.933], [6.053, 8.953, 23.744], [2.844, 2.868, 13.311], [4.3, 1.303, 21.734], [6.012, 5.28, 20.071], [9.554, 5.142, 22.214], [4.303, 2.556, 23.318], [0.804, 7.805, 23.315], [8.138, 2.964, 15.376], [7.802, 7.806, 23.315], [1.151, 3.103, 18.73], [0.777, 6.872, 19.576], [2.611, 0.442, 19.582], [7.802, 1.306, 21.733], [0.804, 2.555, 23.316], [0.625, 1.418, 19.55], [2.554, 8.954, 23.747], [4.839, 0.657, 17.361], [0.805, 4.027, 21.927], [0.799, 1.304, 21.732], [2.554, 3.705, 23.745], [9.552, 6.51, 23.686], [7.8, 6.555, 21.731], [6.002, 8.055, 15.174], [2.519, 9.301, 18.161], [6.052, 6.512, 23.685], [9.554, 3.701, 23.739], [2.494, 5.442, 20.075], [2.556, 10.392, 22.219], [9.447, 9.378, 18.145], [6.053, 1.263, 23.688], [6.053, 5.142, 22.214], [6.272, 7.778, 19.475], [7.902, 0.325, 18.054], [9.813, 4.191, 18.372], [4.58, 1.312, 19.303], [7.803, 9.279, 21.928], [6.053, 10.392, 22.218], [9.554, 8.95, 23.739], [6.054, 3.704, 23.742], [7.768, 1.331, 19.712], [4.301, 6.553, 21.728], [4.351, 5.591, 18.027], [4.04, 3.082, 18.551], [2.485, 7.988, 19.846], [4.18, 8.368, 18.046], [4.303, 4.027, 21.928], [4.303, 7.804, 23.316], [9.659, 5.375, 20.108], [6.307, 2.609, 19.363], [7.804, 2.556, 23.316], [7.712, 6.508, 19.663], [5.872, 4.185, 18.165], [4.303, 9.277, 21.929], [2.656, 9.748, 16.176], [3.636, 0.759, 15.607], [4.406, 7.007, 19.51], [9.555, 10.392, 22.216], [0.807, 9.278, 21.929], [2.554, 5.141, 22.215], [7.803, 4.028, 21.926], [6.047, 0.178, 20.126], [9.879, 2.248, 14.079], [7.868, 5.075, 18.164], [9.572, 0.033, 20.065], [9.356, 2.6, 19.58], [9.554, 1.26, 23.688], [0.802, 6.553, 21.731], [9.618, 3.027, 16.675], [5.562, 0.161, 14.551], [2.604, 4.488, 18.389], [2.944, 7.878, 13.879], [5.807, 5.804, 15.666], [0.236, 5.501, 13.618], [8.299, 4.678, 14.399], [3.375, 6.88, 13.247], [5.911, 6.923, 15.426], [8.039, 0.887, 15.329], [6.782, 10.434, 16.463], [1.625, 9.356, 13.479], [8.893, 9.168, 14.607], [8.92, 7.325, 14.094], [1.861, 4.574, 13.069], [6.541, 3.196, 16.533], [0.169, 10.009, 14.77], [10.342, 3.454, 11.804], [2.042, 4.576, 11.129], [0.318, 1.334, 15.829], [3.378, 5.731, 13.758], [8.331, 8.925, 16.515]]}, "structure_after_r2SCAN": {"cell_angstrom": [10.5, 10.5, 29.0], "elements": "O O O O Si O O Si O O O Si O O Si O O Si O O O O O O O O O O Si O Si O Si O O Si O Si O O O O Si O Si O O Si O O Si Si Si O O Si O O O O O Si Si O Si Si O Si Si Si O O O O O O O O O O Hf Hf Hf Hf Hf O Hf O O Hf Hf O O O O O O O O Hf O O O Hf Hf O Hf O O Hf Hf O Hf O O Hf O O O O O O Hf O O Hf Hf Hf O O Hf Hf Hf O Hf O O O O O O O O O O Sc O O O O C C O Sc Sc Sc O Sc O O O O Sc O O", "tags": "010000101011000010001100101101100111011101101010101010001111111000110110212121212221211122121222221122121221111222212111122112112111222211111221111111111111111111111", "positions_angstrom": [[1.927, 1.31, 7.649], [7.517, 9.82, 12.622], [3.949, 4.829, 5.878], [0.362, 1.265, 5.528], [1.901, 1.433, 6.016], [4.692, 8.739, 5.394], [8.589, 5.506, 11.904], [2.369, 4.428, 6.008], [1.844, 8.798, 11.739], [0.579, 6.617, 7.452], [0.533, 0.099, 17.448], [7.489, 6.052, 10.896], [9.398, 4.539, 7.229], [5.057, 4.369, 8.078], [8.849, 8.543, 6.073], [2.846, 0.21, 5.502], [9.892, 9.437, 11.91], [0.757, 1.27, 8.765], [10.086, 7.746, 5.352], [2.122, 8.178, 5.873], [9.468, 7.422, 18.978], [1.025, 1.079, 12.118], [7.41, 8.107, 5.44], [7.438, 3.297, 8.454], [5.819, 1.099, 11.882], [5.612, 6.641, 6.687], [4.874, 8.039, 9.702], [3.993, 6.781, 11.888], [5.364, 5.053, 6.648], [0.959, 5.177, 17.624], [4.899, 1.251, 10.535], [6.166, 9.104, 7.512], [8.04, 3.655, 6.977], [3.363, 1.254, 11.018], [10.48, 5.015, 9.534], [8.931, 8.17, 9.246], [9.86, 1.13, 7.961], [10.165, 1.937, 12.318], [3.092, 0.288, 13.499], [0.873, 2.596, 9.616], [2.357, 2.89, 5.454], [8.194, 9.506, 9.956], [9.155, 5.659, 13.456], [6.804, 4.389, 6.166], [2.585, 1.422, 12.425], [1.598, 4.3, 7.463], [5.03, 9.166, 12.173], [5.981, 8.136, 6.204], [8.928, 1.265, 11.46], [1.528, 5.65, 5.253], [5.943, 10.314, 12.849], [9.491, 1.085, 6.374], [6.096, 3.82, 9.202], [8.904, 10.156, 5.922], [3.611, 9.394, 7.7], [0.962, 7.053, 5.934], [5.302, 2.648, 9.918], [10.446, 8.111, 9.817], [8.134, 6.834, 9.638], [0.87, 10.473, 9.748], [6.522, 4.901, 10.311], [8.553, 10.181, 11.386], [5.115, 7.822, 11.29], [8.875, 8.168, 7.648], [4.966, 9.235, 8.591], [0.256, 5.11, 7.967], [6.525, 7.14, 11.627], [0.757, 3.95, 10.462], [3.306, 9.262, 6.1], [0.651, 9.223, 10.785], [5.183, 0.086, 9.46], [8.444, 2.309, 6.154], [2.748, 6.11, 23.302], [0.996, 7.986, 17.632], [2.744, 0.861, 23.305], [2.324, 1.87, 15.87], [6.246, 8.551, 23.361], [2.713, 2.781, 13.214], [4.493, 0.901, 21.351], [6.176, 4.903, 19.702], [9.747, 4.739, 21.831], [4.496, 2.154, 22.935], [0.997, 7.403, 22.932], [8.249, 2.639, 15.107], [7.995, 7.404, 22.932], [1.324, 2.74, 18.464], [0.996, 6.49, 19.177], [2.789, 0.023, 19.304], [7.995, 0.903, 21.35], [0.996, 2.153, 22.933], [0.812, 1.028, 19.218], [2.747, 8.551, 23.364], [4.931, 0.199, 17.177], [0.998, 3.625, 21.544], [0.992, 0.902, 21.349], [2.747, 3.302, 23.362], [9.745, 6.108, 23.303], [7.994, 6.153, 21.348], [6.057, 8.132, 15.194], [2.761, 8.922, 17.794], [6.244, 6.11, 23.302], [9.746, 3.299, 23.356], [2.703, 5.062, 19.649], [2.749, 9.989, 21.836], [9.668, 9.013, 17.746], [6.246, 0.861, 23.305], [6.246, 4.74, 21.832], [6.426, 7.357, 18.996], [8.108, -0.031, 17.689], [9.997, 3.806, 18.076], [4.746, 0.952, 19.09], [7.996, 8.876, 21.545], [6.246, 9.99, 21.835], [9.747, 8.548, 23.356], [6.247, 3.301, 23.359], [7.958, 0.951, 19.343], [4.494, 6.151, 21.346], [4.521, 5.138, 17.614], [4.207, 2.668, 18.226], [2.705, 7.624, 19.484], [4.278, 7.82, 17.54], [4.496, 3.624, 21.545], [4.496, 7.402, 22.933], [9.854, 5.013, 19.746], [6.481, 2.221, 19.058], [7.997, 2.154, 22.933], [7.891, 6.134, 19.268], [6.028, 3.778, 17.843], [4.496, 8.874, 21.546], [2.808, 9.581, 15.805], [3.82, 0.684, 15.474], [4.557, 6.553, 19.095], [9.748, 9.989, 21.833], [1.0, 8.876, 21.546], [2.747, 4.739, 21.832], [7.996, 3.626, 21.544], [6.25, -0.23, 19.764], [9.94, 2.013, 13.9], [8.042, 4.643, 17.834], [9.76, -0.37, 19.694], [9.544, 2.212, 19.275], [9.747, 0.857, 23.305], [0.995, 6.15, 21.348], [9.712, 2.618, 16.429], [5.606, 0.128, 14.396], [2.765, 4.052, 17.931], [3.42, 7.607, 13.904], [6.286, 5.859, 15.58], [0.262, 5.528, 13.573], [8.428, 4.42, 14.261], [3.658, 6.616, 13.164], [6.183, 6.989, 15.404], [8.142, 0.534, 15.001], [6.918, 10.062, 16.178], [2.04, 9.09, 13.725], [9.054, 9.046, 14.229], [8.739, 7.16, 13.889], [1.836, 4.519, 12.982], [6.568, 2.78, 16.179], [0.364, 9.767, 14.607], [10.414, 3.449, 11.789], [2.069, 4.599, 11.053], [0.519, 1.108, 15.603], [3.555, 5.437, 13.579], [8.541, 8.618, 16.156]]}, "run_times": ["melt and quench of 2 cells with the learned potential PET-MAD, 64 runs (165 atoms): 2,082 to 5,912 s each on 4 vCPUs (AMD EPYC, Intel Xeon).", "r²SCAN relaxation, 128 runs (165 atoms): 123 to 1,053 s each on 16 vCPUs (AMD EPYC, Intel Xeon).", "HSE06 single point, 4 runs (165 atoms): 531 to 640 s each on 16 vCPUs (AMD EPYC, Intel Xeon)."]}